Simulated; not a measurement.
{"formula": "C14H16O2", "space_group": "P2_1", "property": "refractive index and optical absorption", "method": {"name": "r²SCAN+rVV10 by independent particles, moved to HSE06's gap, without excitons, local fields, phonons or spin–orbit coupling", "program": "dft", "known_error": "In our tests on three crystals of molecules or rare-gas atoms the refractive index was 6 to 9% too high, partly because their relaxed cells are denser than the measured ones."}, "notes": ["Local fields, which are strong in a molecule or a molecular ion, would lower the index most along its bonds, and can halve the birefringence, though they hardly changed a carbonate's.", "The onsets rest on HSE06's gap, which is too narrow in such crystals, and leave out excitons, which lower a real edge and so take back much of that error, or reverse it. In our two tests, that gap lay 0.3 and 0.4 eV above the measured edge of absorption.", "Coordinates of k are in the reciprocal axes of the conventional cell.", "The remaining notes are on the crystal's structure and ground state.", "In a crystal of molecules, the gap in r²SCAN+rVV10 was typically 35 to 45% narrower than by G₀W₀ in our tests."], "structure": {"cell": {"a": 7.088, "b": 6.488, "c": 11.249, "beta": 90.73}, "sites": [["C", "2a", 0.0578, 0, 0.1824], ["C", "2a", 0.1457, 0.5166, 0.8608], ["C", "2a", 0.1533, 0.5194, 0.9962], ["C", "2a", 0.1669, 0.3133, 0.4856], ["C", "2a", 0.1953, 0.4405, 0.3879], ["C", "2a", 0.2142, 0.231, 0.7037], ["C", "2a", 0.2335, 0.3711, 0.5979], ["C", "2a", 0.2481, 0.7098, 0.8107], ["C", "2a", 0.2775, 0.3364, 0.8184], ["C", "2a", 0.2886, 0.6282, 0.4016], ["C", "2a", 0.3279, 0.5591, 0.6112], ["C", "2a", 0.344, 0.5386, 0.0564], ["C", "2a", 0.3532, 0.6877, 0.5137], ["C", "2a", 0.4022, 0.6168, 0.7329], ["H", "2a", 0.0668, 0.0118, 0.2791], ["H", "2a", 0.0706, 0.1725, 0.7109], ["H", "2a", 0.0939, 0.167, 0.4751], ["H", "2a", 0.12, 0.8541, 0.1556], ["H", "2a", 0.1415, 0.1235, 0.1437], ["H", "2a", 0.1444, 0.3938, 0.3006], ["H", "2a", 0.1496, 0.8067, 0.7611], ["H", "2a", 0.2994, 0.2215, 0.8882], ["H", "2a", 0.3051, 0.0962, 0.6908], ["H", "2a", 0.3101, 0.8042, 0.8813], ["H", "2a", 0.3135, 0.727, 0.3256], ["H", "2a", 0.3476, 0.4407, 0.1352], ["H", "2a", 0.3612, 0.6974, 0.0874], ["H", "2a", 0.4267, 0.8333, 0.525], ["H", "2a", 0.4605, 0.503, -0.0025], ["H", "2a", 0.4723, 0.2134, 0.2744], ["O", "2a", 0.0113, 0.5069, 0.0557], ["O", "2a", 0.4555, 0.434, 0.7968]], "relaxed_in": "r²SCAN+rVV10", "starting_structure": "a measured one from the Crystallography Open Database"}, "values": {"refractive_index_at_long_wavelengths": 1.71, "electronic_permittivity": 2.93, "refractive_index_at_589_nm": 1.74, "refractive_index_at_589_nm_by_polarisation": {"along a": 1.67, "along b": 1.74, "along c": 1.81}, "birefringence_at_long_wavelengths": 0.123, "birefringence_at_589_nm": 0.138, "abbe_number": 36, "onset_of_direct_absorption_at_1_per_μm_eV": 5.4, "onset_above_band_gap_eV": 0.23, "onset_of_direct_absorption_at_10_per_μm_eV": 5.66, "direct_absorption_at_589_nm_per_μm": 0, "efficiency_of_an_ideal_solar_cell_0.5_μm_thick_by_direct_absorption_percent": 0.0}, "ground_state": {"method": "r²SCAN+rVV10", "program": "dft", "energy_above_hull_meV_per_atom": 150, "magnetic_order": "none"}, "notes_on_the_results": {"notes": ["Every transition is moved up by 1.08 eV, which makes the least direct gap 5.17 eV, as in HSE06. That is also its band gap, to within 0.02 eV.", "The transition across r²SCAN+rVV10's least direct gap, at the zone-boundary point k = (0.5, 0, −0.5), is forbidden or nearly so: its Kane energy 2|p|²/m is under 0.01 eV. The first transition at that point whose mean Kane energy is 1 eV or more lies 0.66 eV higher.", "The polarisations' onsets lie close together: their spread, from where one reaches 1 per μm to where all do, is 0.06 eV.", "Up to 12 eV, the mean ε₂, smoothed by 0.1 eV, has peaks of 5.6 at 6.2 eV and 1.4 at 8.6 eV.", "The remaining notes are on the crystal's structure and ground state.", "Its volume ends 8% smaller than in the measured structure from which it began. The calculation leaves out thermal and zero-point expansion."]}, "run_times": {"this_property": ["HSE06 single point with band energies (64 atoms, 12 k-points, bands at 6 k-points): 43 s on 16 vCPUs (Intel Xeon).", "r²SCAN+rVV10 single point with independent-particle optics (64 atoms, 36 k-points, 18-point k-mesh for the optics, 222 bands, k·p interpolation between the k-points): 66 s on 16 vCPUs (Intel Xeon).", "r²SCAN+rVV10 single point with independent-particle optics (64 atoms, 36 k-points, 1 k-point for the optics, 91 empty bands): 35 s on 16 vCPUs (Intel Xeon).", "Together these used 38 vCPU-minutes."]}}